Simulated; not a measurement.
{"formula": "BaCaZr2O6", "space_group": "Imm2", "property": "Bader charges", "method": {"name": "r²SCAN, with Bader's analysis of the density", "program": "our DFT code", "known_error": "In our tests on over 100 crystals, our DFT code's and VASP's mean charges of an element differed by 0.01 e in the median, and by about 0.3 e at most, in perchlorates, where our DFT code's match a calculation with all the electrons."}, "notes": ["A Bader charge is not an oxidation state: in a salt it's usually smaller, and in an alloy it also counts how the atoms share the space.", "Our own script averages the atoms' charges, and gives any maximum of the density on a bond between two like atoms of a non-metal or metalloid to those atoms.", "The remaining notes are on the crystal's structure and ground state.", "The gap in r²SCAN is typically 20 to 30% too narrow, by our tests."], "caution": "The crystal's structure or ground state is in some doubt; see the notes after the results.", "values": {"mean_charges_e": {"Ba": 1.55, "Ca": 1.62, "Zr": 2.64, "O": -1.41}, "mean_basin_volumes_Å3": {"Ba": 21.5, "Ca": 12.8, "Zr": 10.0, "O": 14.2}}, "structure": {"cell": {"a": 5.873, "b": 8.176, "c": 5.823}, "sites": [["Ba", "2a", 0, 0, 0], ["Ca", "2b", 0, 0.5, 0.0279], ["Zr", "4d", 0, 0.2506, 0.5037], ["O", "2a", 0, 0, 0.4438], ["O", "2b", 0, 0.5, 0.6095], ["O", "8e", 0.2332, 0.2955, 0.2328]], "relaxed_in": "r²SCAN", "starting_structure": "a calculated one from the Materials Project"}, "ground_state": {"method": "r²SCAN", "program": "our DFT code", "energy_above_hull_meV_per_atom": 44, "magnetic_order": "none"}, "notes_on_the_results": {"notes": ["The remaining notes are on the crystal's structure and ground state.", "Learned potentials relaxed some other structures of this formula and put them higher, and DFT didn't calculate them, so one may still be lower."]}, "run_times": {"this_property": ["Our DFT code, r²SCAN single point with Bader charges (10 atoms, 300 k-points): 16 s on 4 vCPUs (AMD EPYC)."]}}